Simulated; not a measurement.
{"formula": "Rh3IrB3", "space_group": "R-3", "property": "relaxed structure and formation energy", "method": {"name": "r²SCAN", "program": "dft", "known_error": "On alloys and other crystals with few anions or none in our tests, it missed measured formation enthalpies by 0.05 eV per atom and volumes by 1.5% on average. Its competing phases and elements may have used any of our builds. Put on one zero, their energies agreed within 0.13 meV per atom in nine of ten, but about one magnetic run in fifty ended in another state."}, "notes": ["A learned potential took the relaxation's first steps, and DFT finished it. No distortion of lower symmetry was looked for, except any that an order of spins or orbitals brings, so the crystal may be unstable against one.", "The values with spin–orbit coupling rest on a further run, with no atom moved. All the others leave it out.", "The hull is built from a list of measured and predicted phases of these elements, in the same method. Most of those were relaxed by a learned potential and then loosely by DFT, which in a few left the potential's cell as it was.", "In our tests the cohesive energies of 22 transition metals missed by 0.4 eV per atom on average, and a compound carries its elements' errors in proportion.", "The states at the Fermi level are averaged over about 0.1 eV.", "The formation energy is relative to fcc Rh, fcc Ir and α-rhombohedral B.", "Our list of phases has no other structure of this formula, so none was compared."], "structure": {"cell": {"a": 6.645, "c": 12.1}, "sites": [["Rh", "18f", 0.0537, 0.2803, 0.0975], ["Ir", "6c", 0, 0, 0.2959], ["B", "18f", 0.025, 0.5929, 0.0659]], "relaxed_in": "r²SCAN", "before_relaxation": {"source": "a calculated one from the Alexandria database", "space_group": "R-3", "cell": {"a": 6.69, "c": 12.215}, "sites": [["Rh", "18f", 0.0516, 0.2793, 0.098], ["Ir", "6c", 0, 0, 0.2967], ["B", "18f", 0.0254, 0.5932, 0.0656]]}}, "values": {"formation_energy_eV_per_atom": -0.313, "energy_above_hull_meV_per_atom": 61, "cohesive_energy_eV_per_atom": 6.32, "band_gap_eV": 0.0, "states_at_fermi_level_per_eV_per_atom": 0.44, "unenhanced_sommerfeld_coefficient_mJ_per_K2_per_mol_of_atoms": 1.03, "density_g_per_cm3": 11.48, "volume_Å3_per_atom": 11.02, "magnetic_order": "none", "formation_energy_with_spin_orbit_eV_per_atom": -0.305, "band_gap_with_spin_orbit_eV": 0.0, "states_at_fermi_level_with_spin_orbit_per_eV_per_atom": 0.44, "dimensions_of_bonding": 3, "is_polar": false, "nearest_neighbours_Å": {"B–B": 1.94, "Rh–B": 2.08, "Ir–B": 2.16}, "neighbours": {"Rh": "4 B at 2.08 to 2.31 Å, 3 Ir (1 at 2.82, 1 at 2.86 and 1 at 2.95 Å) and 7 Rh at 2.84 to 3.04 Å [1 more B at 2.85 Å]", "Ir": "6 B (3 at 2.16 and 3 at 2.24 Å) and 9 Rh (3 at 2.82, 3 at 2.86 and 3 at 2.95 Å)", "B": "1 B at 1.94 Å, 4 Rh at 2.08 to 2.31 Å and 2 Ir at 2.16 and 2.24 Å"}, "shortest_distances_of_other_pairs_Å": {"Ir–Ir": 3.94}, "lowest_mixture_of_other_formulas": [{"formula": "RhB", "space_group": "P6_3/mmc", "share_of_atoms": 0.857, "formation_energy_eV_per_atom": -0.435, "structure_is_from": "the Materials Project"}, {"formula": "Ir", "share_of_atoms": 0.143}], "energy_above_that_mixture_meV_per_atom": 61}, "notes_on_the_results": {"notes": ["No lower state came from starting with parallel or opposed spins."]}, "run_times": {"relaxation_and_ground_state": ["The learned potential PET-MAD, first guess at the structure, which DFT may not use (14 atoms): 18 s on 4 vCPUs (AMD EPYC).", "r²SCAN single point, 3 runs (14 atoms): from 6 s (256 k-points, light settings) to 8 s (4×4×4 k-mesh, spin-polarised) on 4 vCPUs (AMD EPYC), summing to 21 s.", "r²SCAN single point, 9 runs: from 5 s to 18 s (both of those: 14 atoms, 243 k-points, spin-polarised, light settings) on 16 vCPUs, summing to 95 s.", "r²SCAN relaxation (14 atoms, 7×7×7 k-mesh, 7 steps): 14 s on 16 vCPUs (AMD EPYC).", "r²SCAN single point with band energies (14 atoms, 7×7×7 k-mesh, bands at 240 k-points): 10 s on 16 vCPUs (AMD EPYC).", "r²SCAN single point with density of states (14 atoms, 162 k-points, 1,296-point k-mesh for the density of states): 9 s on 16 vCPUs (AMD EPYC).", "r²SCAN+SOC single point with density of states (14 atoms, 162 k-points, 1,296-point k-mesh for the density of states): 26 s on 16 vCPUs (AMD EPYC).", "Together these used 44 vCPU-minutes."]}}